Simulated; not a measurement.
{"formula": "NH4FeCl3", "space_group": "P1", "property": "relaxed structure and formation energy", "method": {"name": "r²SCAN+U+rVV10 (U = 2.5 eV on Fe)", "program": "dft", "known_error": "On molecular and organic crystals with hydrogen in our tests, none with a Hubbard U, it put 14 formation energies 0.1 eV per atom below their measured enthalpies, and made volumes 5% too small, on average. Its competing phases and elements may have used any of our builds. Put on one zero, their energies agreed within 0.13 meV per atom in nine of ten, but about one magnetic run in fifty ended in another state."}, "notes": ["A learned potential took the relaxation's first steps, and DFT finished it. No distortion of lower symmetry was looked for, except any that an order of spins or orbitals brings, so the crystal may be unstable against one.", "The hull is built from a list of measured and predicted phases of these elements, in the same method. Most of those were relaxed by a learned potential and then loosely by DFT, which in a few left the potential's cell as it was.", "The energies of the metals with a U, and of O₂, F₂ and Cl₂, each have a shift that is fitted to measured formation enthalpies.", "The formation energy leaves out zero-point energy, which matters with so much hydrogen, and in our tests those of compounds rich in N–H bonds lay 0.06 to 0.19 eV per atom below their measured enthalpies.", "A label such as N1 counts that element's sites, in the structure's order.", "The formation energy is relative to N₂ molecules, H₂ molecules, Fe's fitted energy and Cl₂'s fitted energy.", "Its gap is called direct or indirect in the zone of the magnetic cell, which is twice as large as the crystal's primitive cell and folds its bands.", "In our tests on five chlorides and bromides, the gap in r²SCAN with a U was up to 1.5 eV too narrow.", "r²SCAN+U+rVV10 can choose the wrong magnetic order, or give one to a crystal that really has none.", "With a U, an order of the d orbitals can distort a crystal far more than it really does."], "caution": "Some of these results are doubtful; see the notes after them.", "values": {"formation_energy_eV_per_atom": -0.867, "energy_above_hull_meV_per_atom": 0, "band_gap_eV": 2.84, "gap_is_direct": true, "least_direct_gap_eV": 2.84, "density_g_per_cm3": 2.38, "volume_Å3_per_atom": 14.0, "magnetic_order": "antiferromagnetic", "kind_of_order_is_decided_in_this_method": true, "net_moment_μB_per_formula_unit": 0.0, "dimensions_of_bonding": 1, "is_polar": true, "nearest_neighbours_Å": {"N–H": 1.02, "H–Cl": 2.26, "Fe–Cl": 2.42}, "neighbours": {"N1 and N2": "4 H at 1.02 to 1.03 Å", "H1 and H2": "1 N at 1.02 to 1.03 Å, facing 1 Cl at 2.51 to 2.68 Å (N–H···Cl 124 to 134°)", "H3, H4, H5, H6, H7 and H8": "1 N at 1.03 Å, facing 1 Cl at 2.26 to 2.43 Å (N–H···Cl 150 to 171°)", "Fe1 and Fe2": "6 Cl at 2.42 to 2.54 Å [FeCl₆ octahedron, angles 86 to 95°]", "Cl1 and Cl6": "2 Fe at 2.42 to 2.50 Å (75° apart)", "Cl2, Cl3, Cl4 and Cl5": "1 H at 2.26 to 2.36 Å (bonded to another atom) and 2 Fe at 2.43 to 2.54 Å (Fe–Cl–Fe 73 to 75°)"}, "shortest_distances_of_other_pairs_Å": {"Fe–Fe": 3.0}, "lowest_mixture_of_other_formulas": [{"formula": "NH4Cl", "space_group": "P-43m", "share_of_atoms": 0.667, "formation_energy_eV_per_atom": -0.687, "structure_is_from": "the Materials Project"}, {"formula": "FeCl2", "space_group": "C2/m", "share_of_atoms": 0.333, "formation_energy_eV_per_atom": -1.217, "structure_is_from": "the Materials Project"}], "energy_above_that_mixture_meV_per_atom": -3}, "structure": {"cell": {"a": 6.003, "b": 6.937, "c": 6.94, "alpha": 60.82, "beta": 87.74, "gamma": 87.46}, "sites": [["N", "1a", 0, 0, 0], ["N", "1a", 0.4901, 0.3248, 0.3237], ["H", "1a", 0.1703, 0.9979, 0.982], ["H", "1a", 0.3677, 0.2325, 0.4324], ["H", "1a", 0.4678, 0.3361, 0.1717], ["H", "1a", 0.4871, 0.4799, 0.3094], ["H", "1a", 0.6417, 0.2474, 0.3822], ["H", "1a", 0.9367, 0.1361, 0.8641], ["H", "1a", 0.9425, 0.8576, 0.0105], ["H", "1a", 0.9587, 0.0079, 0.1417], ["Fe", "1a", 0.2196, 0.6602, 0.6626], ["Fe", "1a", 0.7195, 0.6625, 0.6608], ["Cl", "1a", 0.4412, 0.848, 0.7998], ["Cl", "1a", 0.4802, 0.332, 0.8479], ["Cl", "1a", 0.4883, 0.7978, 0.3353], ["Cl", "1a", 0.9487, 0.5296, 0.9854], ["Cl", "1a", 0.9578, 0.9948, 0.4738], ["Cl", "1a", 0.9966, 0.4769, 0.5206]], "relaxed_in": "r²SCAN+U+rVV10 (U = 2.5 eV on Fe)", "before_relaxation": {"source": "a calculated one from the Open Quantum Materials Database", "space_group": "P6_3", "cell": {"a": 7.12, "c": 5.823}, "sites": [["N", "2b", "1/3", "2/3", 0], ["H", "2b", "1/3", "2/3", 0.1775], ["H", "6c", 0.1954, 0.5266, 0.9451], ["Fe", "2a", 0, 0, 0.2215], ["Cl", "6c", 0.1157, 0.7965, 0.4693]]}}, "notes_on_the_results": {"notes": ["The crystal's relaxation began in space group P6_3 with 18 atoms in the primitive cell, and didn't keep that symmetry.", "Through its 6 Cl, each Fe shares faces with 2 Fe. That count leaves out N.", "The strongest bonds, judged by their lengths, form chains and separate NH₄ groups, and the shortest contact between those is H–Cl at 2.26 Å. Between atoms other than H it is N–Cl at 3.27 Å.", "Another structure of this formula, one from OQMD in space group P2_1, lies 1 meV per atom above the crystal, which counts as a tie, and has nearly the same volume.", "Occupations of the d shells' natural orbitals, out of 1 for each spin, with U = 2.5 eV on Fe: Fe1, majority 1.00 × 5 and minority 0.98, 0.15, 0.09, 0.04, 0.03; Fe2, majority 1.00 × 5 and minority 0.98, 0.14, 0.10, 0.03 × 2.", "The electrons with a U may settle in several states, and this is the lowest that a search found in this cell. The orbitals with a U have less symmetry than the starting structure, and the atoms were free to follow."]}, "run_times": {"relaxation_and_ground_state": ["The learned potential PET-OMat, first guess at the structure, which DFT may not use (18 atoms): 23 s on 4 vCPUs (AMD EPYC).", "r²SCAN+U+rVV10 single point (18 atoms, 4×4×4 k-mesh, spin-polarised): 54 s on 4 vCPUs (Intel Xeon).", "r²SCAN+U+rVV10 search for the lowest filling of the orbitals, 2 runs (18 atoms, 12 k-points, spin-polarised, light settings): 3.2 to 6.4 min each on 4 vCPUs (Intel Xeon).", "r²SCAN+U+rVV10 search for the lowest filling of the orbitals (36 atoms, 6 k-points, spin-polarised, light settings): 1.9 min on 16 vCPUs (Intel Xeon).", "r²SCAN+U+rVV10 single point, 2 runs (18 atoms): 19 s (36 k-points, light settings) and 97 s (4×4×4 k-mesh, spin-polarised) on 4 vCPUs (Intel Xeon).", "r²SCAN+U+rVV10 single point, 27 runs (spin-polarised): from 7 s (36 atoms, 12 k-points, light settings) to 55 s (36 atoms, 18 k-points, light settings) on 16 vCPUs, summing to 8.2 min.", "r²SCAN+U+rVV10 relaxation, 6 runs (spin-polarised): from 49 s (18 atoms, 180 k-points, 2 steps) to 7.5 min (18 atoms, 4×4×4 k-mesh, 23 steps) on 16 vCPUs, summing to 22 min.", "r²SCAN+U+rVV10 single point with band energies, 2 runs (36 atoms, 90 k-points, spin-polarised): 1.8 min (bands at 55 k-points) and 3.4 min (bands at 104 k-points) on 16 vCPUs.", "Together these used 11 vCPU-hours."]}}